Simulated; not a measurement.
{"formula": "Ti3N2", "space_group": "R-3c", "property": "plasma frequency and Fermi velocity", "method": {"name": "r²SCAN", "program": "The DFT code and BoltzTraP2 26.3.1", "known_error": "In our tests on 28 metals, its plasma frequencies missed the measured ones by 13% in the median and were mostly too high, most of all in the magnets Fe and FeSn, at 1.7 and 2.6 times the measured."}, "notes": ["BoltzTraP2 interpolated the bands from 1469 irreducible k-points. The sums over the Fermi surface are at 300 K, without spin–orbit coupling. The plasma frequency is Drude's, unscreened. All electrons are taken to have one mean free path λ, which isn't calculated. Correlations that make electrons heavier are left out."], "structure": {"cell": {"a": 5.17, "c": 14.413}, "sites": [["Ti", "18e", 0.3233, 0, 0.25], ["N", "12c", 0, 0, 0.1595]], "relaxed_in": "r²SCAN", "starting_structure": "a calculated one from the Materials Project"}, "values": {"plasma_frequency_eV": 2.92, "rms_fermi_velocity_1e5_m_per_s": 3.1, "resistivity_times_mean_free_path_1e-16_ohm_m2": 19.1, "lowest_plasma_frequency_eV": 2.66, "highest_plasma_frequency_eV": 3.39, "resistivity_times_mean_free_path_along_best_axis_1e-16_ohm_m2": 14.6, "resistivity_times_mean_free_path_along_worst_axis_1e-16_ohm_m2": 22.6}, "ground_state": {"method": "r²SCAN", "program": "dft", "energy_above_hull_meV_per_atom": 55, "magnetic_order": "none"}, "notes_on_the_results": {"notes": ["The plasma frequency is 2.66 eV in the ab plane and 3.39 along c, with a root mean square of 2.92. On their own k-mesh, these sums have 0.38 states per eV and atom at the Fermi level.", "The resistivity times λ is 22.6 × 10⁻¹⁶ Ω m² in the ab plane and 14.6 along c, with a harmonic mean of 19.1.", "The remaining notes are on the crystal's structure and ground state.", "Another structure of this formula, one built by analogy with a form of Hf₃N₂, in space group R-3m, lies 45 meV per atom below the crystal."]}, "run_times": {"this_property": ["r²SCAN single point with band energies (10 atoms, 432 k-points, bands at 85 k-points): 9 s on 4 vCPUs (AMD EPYC).", "r²SCAN single point with band energies, 6 runs (10 atoms, 432 k-points): from 8 s (bands at 320 k-points) to 20 s (bands at 1,469 k-points) on 16 vCPUs (AMD EPYC), summing to 76 s.", "BoltzTraP2, band interpolation and Boltzmann transport, 4 runs (10 atoms, 7 bands): from 4 s (198 irreducible k-points) to 13 s (1,469 irreducible k-points) on 4 vCPUs (AMD EPYC), summing to 29 s.", "Together these used 23 vCPU-minutes."]}}